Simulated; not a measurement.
{"formula": "Fe5Co3", "space_group": "P4/mmm", "property": "relaxed structure and formation energy", "method": {"name": "r²SCAN", "program": "dft", "known_error": "On magnetic metals in our tests, it missed measured formation enthalpies by 0.08 eV per atom and volumes by 2% on average. Its competing phases and elements may have used any of our builds. Put on one zero, their energies agreed within 0.13 meV per atom in nine of ten, but about one magnetic run in fifty ended in another state."}, "notes": ["A learned potential took the relaxation's first steps, and DFT finished it. No distortion of lower symmetry was looked for, except any that an order of spins or orbitals brings, so the crystal may be unstable against one.", "The hull is built from a list of measured and predicted phases of these elements, in the same method. Most of those were relaxed by a learned potential and then loosely by DFT, which in a few left the potential's cell as it was.", "In our tests the cohesive energies of 22 transition metals missed by 0.4 eV per atom on average, and a compound carries its elements' errors in proportion.", "The states at the Fermi level are averaged over about 0.1 eV.", "A label such as Fe1 counts that element's sites, in the structure's order.", "The formation energy is relative to ferromagnetic bcc Fe and ferromagnetic fcc Co (lower in r²SCAN than its usual form).", "r²SCAN puts the magnetic metals Cr, Fe and Co too low in energy beside many of their compounds, so one that has been made can seem unstable, most of all where that element is among its competing phases. In our tests, the formation energies of CoSb, Co₂P, Zr₂Co, HfCo₂, FeGe, FeSi and Cr₃Si lay about 0.1 to 0.2 eV per atom above measured ones, but those of Pt's alloys with Cr or Fe (CrPt₃, FePt, FePt₃ and Fe₃Pt) lay about as far below.", "r²SCAN can give a metal moments that are too large, or that the real one lacks, and can choose the wrong order."], "caution": "Some of these results are doubtful; see the notes after them.", "structure": {"cell": {"a": 2.83, "c": 11.454}, "sites": [["Fe", "1a", 0, 0, 0], ["Fe", "2g", 0, 0, 0.2472], ["Fe", "2h", 0.5, 0.5, 0.3772], ["Co", "1b", 0, 0, 0.5], ["Co", "2h", 0.5, 0.5, 0.1237]], "relaxed_in": "r²SCAN", "before_relaxation": {"source": "a calculated one from the Alexandria database", "space_group": "P4/mmm", "cell": {"a": 2.843, "c": 11.467}, "sites": [["Fe", "1a", 0, 0, 0], ["Fe", "2g", 0, 0, 0.2486], ["Fe", "2h", 0.5, 0.5, 0.3762], ["Co", "1b", 0, 0, 0.5], ["Co", "2h", 0.5, 0.5, 0.1239]]}}, "values": {"formation_energy_eV_per_atom": -0.179, "energy_above_hull_meV_per_atom": 2, "cohesive_energy_eV_per_atom": 4.87, "band_gap_eV": 0.0, "states_at_fermi_level_per_eV_per_atom": 0.35, "unenhanced_sommerfeld_coefficient_mJ_per_K2_per_mol_of_atoms": 0.82, "density_g_per_cm3": 8.25, "volume_Å3_per_atom": 11.47, "magnetic_order": "ferromagnetic", "kind_of_order_is_decided_in_this_method": true, "net_moment_μB_per_formula_unit": 19.68, "dimensions_of_bonding": 3, "is_polar": false, "nearest_neighbours_Å": {"Fe–Co": 2.45}, "neighbours": {"Fe1": "8 Co at 2.45 Å and 6 Fe at 2.83 Å", "Fe2": "5 Co (4 at 2.45 and 1 at 2.90 Å) and 9 Fe (4 at 2.49 and 5 at 2.83 Å)", "Fe3": "5 Co (4 at 2.45 and 1 at 2.90 Å) and 9 Fe (4 at 2.49, 1 at 2.81 and 4 at 2.83 Å)", "Co1": "10 Fe (8 at 2.45 and 2 at 2.90 Å) and 4 Co at 2.83 Å", "Co2": "9 Fe (8 at 2.45 and 1 at 2.90 Å) and 5 Co at 2.83 Å"}, "lowest_mixture_of_other_formulas": [{"formula": "Fe9Co7", "space_group": "Pm-3m", "share_of_atoms": 0.588, "formation_energy_eV_per_atom": -0.205, "structure_is_from": "the Materials Project"}, {"formula": "Fe5Co2", "space_group": "R-3m", "share_of_atoms": 0.412, "formation_energy_eV_per_atom": -0.146, "structure_is_from": "Alexandria"}], "energy_above_that_mixture_meV_per_atom": 2}, "notes_on_the_results": {"notes": ["Another structure of this formula, one from the Materials Project in space group Im-3m, lies 2 meV per atom below the crystal, which counts as a tie, and has nearly the same volume."]}, "run_times": {"relaxation_and_ground_state": ["The learned potential PET-OMat, first guess at the structure, which DFT may not use (8 atoms): 8 s on 4 vCPUs (Intel Xeon).", "r²SCAN single point, 25 runs: from 10 s (8 atoms, 98 k-points, spin-polarised) to 50 s (16 atoms, 256 k-points, spin-polarised, light settings) on 4 vCPUs (Intel Xeon), summing to 12 min.", "r²SCAN single point, 19 runs (16 atoms, 256 k-points, spin-polarised, light settings): 9 to 25 s each on 16 vCPUs, summing to 4.6 min.", "r²SCAN relaxation, 5 runs (spin-polarised): from 9 s (8 atoms, 392 k-points, 6 steps) to 25 s (16 atoms, 200 k-points, 7 steps) on 16 vCPUs (Intel Xeon), summing to 75 s.", "r²SCAN single point with band energies (8 atoms, 864 k-points, bands at 207 k-points, spin-polarised): 17 s on 16 vCPUs (Intel Xeon).", "Together these used 2.4 vCPU-hours."]}}